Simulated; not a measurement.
{"formula": "LaGa(PO4)2", "space_group": "P-3", "property": "dielectric response", "method": {"name": "r²SCAN perturbation theory, at 0 K", "program": "dft", "known_error": "In our tests against measurements, in r²SCAN, electronic permittivities of main-group and closed-shell compounds were typically 4% too high (65 crystals), and static ones under 20 were 4% off (85, mostly measured at room temperature)."}, "notes": ["The indices and the reflectance, at normal incidence, hold well below the gap and above the vibrations, and the polarisability is by Clausius and Mossotti's relation. A single permittivity is a mean over directions, and the single index and the reflectance follow from the mean electronic permittivity. The principal indices are listed lowest first, and the birefringence is their spread.", "Tensors have x along a and y in the plane of a and b, and a Born tensor is that of the atom at its site's listed position, with a row for each direction of the field. An element's sites are numbered in the structure's order.", "The listed frequencies are harmonic, at Γ and transverse, with each degenerate set given once. Stability away from Γ wasn't calculated.", "The remaining notes are on the crystal's structure and ground state.", "The gap in r²SCAN is typically 20 to 30% too narrow, by our tests."], "structure": {"cell": {"a": 4.87, "c": 6.907}, "sites": [["La", "1a", 0, 0, 0], ["Ga", "1b", 0, 0, 0.5], ["P", "2d", "1/3", "2/3", 0.255], ["O", "2d", "1/3", "2/3", 0.0326], ["O", "6g", 0.0729, 0.3366, 0.3197]], "relaxed_in": "r²SCAN", "starting_structure": "a calculated one from the Alexandria database"}, "values": {"static_permittivity": 17.3, "electronic_permittivity": 3.2, "ionic_permittivity": 14.1, "refractive_index": 1.79, "principal_refractive_indices": [1.787, 1.792, 1.792], "birefringence": 0.005, "reflectance_below_the_gap": 0.08, "electronic_polarisability_Å3_per_formula_unit": 14.3, "static_permittivity_tensor": [[20.9, 0, 0], [0, 20.9, 0], [0, 0, 10.2]], "electronic_permittivity_tensor": [[3.21, 0, 0], [0, 3.21, 0], [0, 0, 3.19]], "born_charges_e": [{"site": "La", "mean": 4.14, "tensor": [[4.17, 0.11, 0], [-0.11, 4.17, 0], [0, 0, 4.09]]}, {"site": "Ga", "mean": 3.6, "tensor": [[3.33, 0.38, 0], [-0.38, 3.33, 0], [0, 0, 4.14]]}, {"site": "P", "mean": 3.48, "tensor": [[3.73, -0.45, 0], [0.45, 3.73, 0], [0, 0, 2.97]]}, {"site": "O1", "mean": -1.79, "tensor": [[-1.74, 0.05, 0], [-0.05, -1.74, 0], [0, 0, -1.87]]}, {"site": "O2", "mean": -1.85, "tensor": [[-1.13, -0.11, 0.05], [-0.22, -2.69, 0.36], [0.1, 0.41, -1.73]]}], "infrared_active_frequencies_cm-1": [71, 166, 169, 248, 254, 369, 420, 536, 602, 1011, 1044, 1056], "permittivity_that_each_adds": [8.52, 1.72, 0.49, 0.04, 2.14, 0.22, 0.04, 0.2, 0.18, 0.0, 0.14, 0.43], "other_optical_frequencies_cm-1": [148, 214, 262, 329, 448, 580, 601, 1009, 1031, 1111], "highest_polar_longitudinal_frequency_cm-1": 1168}, "ground_state": {"method": "r²SCAN", "program": "dft", "energy_above_hull_meV_per_atom": 40, "magnetic_order": "none"}, "notes_on_the_results": {"notes": ["Of the 14.1 that the ions add to the mean permittivity, 8.52 comes from the vibration at 71 cm⁻¹ (kinetic energy 60% La, 22% O and 13% Ga), 2.14 from that at 254 cm⁻¹ (53% Ga and 42% O) and 1.72 from that at 166 cm⁻¹ (52% La, 34% O and 14% P). The polar vibrations' mean frequency, weighted by what each adds and taken over inverse squares, is 88 cm⁻¹.", "The lowest optical vibration's kinetic energy is 60% La, 22% O and 13% Ga, and the highest one's 64% O and 36% P.", "The structure's symmetry forbids piezoelectricity."]}, "run_times": {"this_property": ["r²SCAN DFPT Γ-point phonons, permittivity and Born charges with their ground state (12 atoms, 81 k-points, further k-points of its own for the field's response): 18 s on 16 vCPUs (Intel Xeon)."]}}